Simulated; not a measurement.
{"formula": "C14H14CuN2O6", "space_group": "P-1", "property": "orbital make-up of the electronic states", "method": {"name": "r²SCAN+rVV10, with Löwdin's projections of the states", "program": "our DFT code", "known_error": "In our tests on 61 crystals, our DFT code and VASP agreed within 0.05 eV on a centre and 1 point on a share nine times in ten, but another choice of orbitals often changes a share by 10 to 60% of itself, and typically moves a centre by 0.1 eV, or by 0.3 for an early metal's d and 0.7 for a metal's p."}, "notes": ["Our DFT code projects the states on free atoms' orbitals, made orthogonal by Löwdin's method, and our own script averages over energy, so counts and shares are approximate.", "A shell's centre is the mean energy of the middle 80% of its filled states, over all its element's atoms, and its marks are the means around their 10% and 90% points. Its count includes its share of the bonds, so a formally empty shell has one too.", "What a shell has below the lowest energy that is counted, as in the 2s bands of N, O and F, is left out, so its count can be short.", "Energies are from the valence-band top, and states are counted down to −12 eV. A shell may have gaps between its marks, so its centre is a mean and needn't be a level. Weight in a distant band can pull a mark far out, and the centre too.", "The shares of the highest filled and the lowest empty state are means over any states that are degenerate with them. Those within 0.3 eV can differ, since a flatter band nearby can outweigh that state.", "The rest of the states lies in shells that aren't named, such as most elements' outer s, or in no orbital, as between the atoms. Most metals' empty p shells aren't projected on, so their neighbours' counts and shares take in part of that weight.", "The remaining notes are on the crystal's structure and ground state.", "r²SCAN binds monovalent Cu in oxides too weakly against divalent Cu and the metal, by about 0.1 eV for each Cu atom in our test against measurement. So it makes Cu₂O unstable against CuO and Cu, though the real one is stable.", "Without a U, the gap in r²SCAN+rVV10 of a compound with moments on an open d shell can be several times too narrow.", "r²SCAN+rVV10 can choose the wrong magnetic order, or give one to a crystal that really has none."], "caution": "The crystal's structure or ground state is in some doubt; see the notes after the results.", "structure": {"cell": {"a": 8.424, "b": 8.946, "c": 9.839, "alpha": 99.87, "beta": 95.77, "gamma": 93.43}, "sites": [["N", "2i", 0.1159, 0.3003, 0.1649], ["N", "2i", 0.2973, 0.1359, 0.3457], ["H", "2i", 0.0715, 0.8365, 0.7927], ["H", "2i", 0.0833, 0.7501, 0.211], ["H", "2i", 0.1635, 0.0824, 0.497], ["H", "2i", 0.1445, 0.5246, 0.8141], ["H", "2i", 0.2124, 0.8712, 0.0343], ["H", "2i", 0.1847, 0.3436, 0.7297], ["H", "2i", 0.2576, 0.8207, 0.4843], ["H", "2i", 0.2956, 0.4357, 0.1081], ["H", "2i", 0.3123, 0.1306, 0.8103], ["H", "2i", 0.3868, 0.9942, 0.9063], ["H", "2i", 0.4197, 0.4952, 0.8064], ["H", "2i", 0.4377, 0.1738, 0.192], ["H", "2i", 0.4544, 0.7384, 0.3172], ["H", "2i", 0.4685, 0.3075, 0.9458], ["Cu", "2i", 0.2172, 0.3408, 0.36], ["C", "2i", 0.0219, 0.786, 0.8734], ["C", "2i", 0.0268, 0.7374, 0.1051], ["C", "2i", 0.0407, 0.5717, 0.4777], ["C", "2i", 0.0981, 0.8056, 0.0076], ["C", "2i", 0.1188, 0.3491, 0.9337], ["C", "2i", 0.1847, 0.3669, 0.0712], ["C", "2i", 0.2012, 0.4207, 0.8302], ["C", "2i", 0.2491, 0.0407, 0.4271], ["C", "2i", 0.3038, 0.8966, 0.4204], ["C", "2i", 0.4031, 0.093, 0.2564], ["C", "2i", 0.4119, 0.8513, 0.327], ["C", "2i", 0.4211, 0.0934, 0.8614], ["C", "2i", 0.4647, 0.9515, 0.2441], ["C", "2i", 0.4629, 0.4849, 0.5659], ["O", "2i", -0.0029, 0.3005, 0.4699], ["O", "2i", 0.1401, 0.5476, 0.3894], ["O", "2i", 0.337, 0.3975, 0.5493], ["O", "2i", 0.3658, 0.4551, 0.8786], ["O", "2i", 0.4668, 0.4526, 0.3184], ["O", "2i", 0.493, 0.2094, 0.9709]], "relaxed_in": "r²SCAN+rVV10", "starting_structure": "a measured one from the Crystallography Open Database"}, "values": {"filled_shells": {"N 2p": {"electrons_per_atom": 3.4, "centre_eV": -5.63, "lower_mark_eV": -9.6, "upper_mark_eV": -2.5}, "H 1s": {"electrons_per_atom": 0.6, "centre_eV": -6.58, "lower_mark_eV": -9.9, "upper_mark_eV": -3.3}, "Cu 3d": {"electrons_per_atom": 9.3, "centre_eV": -2.4, "lower_mark_eV": -4.8, "upper_mark_eV": -0.8}, "C 2p": {"electrons_per_atom": 2.5, "centre_eV": -5.96, "lower_mark_eV": -9.7, "upper_mark_eV": -2.5}, "O 2p": {"electrons_per_atom": 4.7, "centre_eV": -4.55, "lower_mark_eV": -8.5, "upper_mark_eV": -1.7}}, "shares_within_0.3_eV_of_the_valence_band_top_percent": {"Cu 3d": 56, "O 2p": 36, "N 2p": 2, "C 2p": 1, "the rest": 4}, "shares_within_0.3_eV_of_the_conduction_band_bottom_percent": {"Cu 3d": 61, "O 2p": 15, "N 2p": 12, "C 2p": 3, "H 1s": 1, "the rest": 8}, "shares_of_the_highest_filled_state_percent": {"Cu 3d": 53, "O 2p": 40, "N 2p": 2, "C 2p": 1, "the rest": 4}, "shares_of_the_lowest_empty_state_percent": {"Cu 3d": 62, "N 2p": 13, "O 2p": 12, "C 2p": 3, "H 1s": 2, "the rest": 9}, "other_spins_edge_below_the_valence_band_top_eV": 0.38, "other_spins_edge_above_the_conduction_band_bottom_eV": 0.94, "top_and_bottom_have_opposite_spins": false}, "ground_state": {"method": "r²SCAN+rVV10", "program": "our DFT code", "energy_above_hull_meV_per_atom": 227, "magnetic_order": "ferromagnetic", "kind_of_order_is_decided_in_this_method": false}, "notes_on_the_results": {"notes": ["The remaining notes are on the crystal's structure and ground state.", "The magnetic order is undecided, since the lowest states are too close to rank with confidence."]}, "run_times": {"this_property": ["Our DFT code, r²SCAN+rVV10 single point with density of states (74 atoms, 3×3×3 k-mesh, 294-point k-mesh for the density of states, spin-polarised): 6.0 min on 16 vCPUs (AMD EPYC)."]}}